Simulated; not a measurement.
{"material": "amorphous Sb₈Ge₅S₅₀Te₃₇", "nominal_atomic_percent": {"Ge": 5.0, "S": 50.0, "Sb": 8.0, "Te": 37.0}, "how_its_cells_were_made": "A learned potential (a NEP) cooled 6 melts of about 100 atoms (starting temperature 1200 K) at 0.7 K/ps, under 0.3 GPa, and another, PET-MAD, annealed them. VASP, in r²SCAN+rVV10 without spin, then relaxed each glass's atoms and volume at 0 K. The melts were cooled under a load, which was chosen to bring six trial glasses near their measured densities. So fast a quench leaves more disorder than a real glass has, and the composition may really crystallise or unmix.", "cell": "Number 6 of 6. One cell's values scatter about the glass's.", "atoms_in_the_cell": {"Ge": 5, "S": 50, "Sb": 8, "Te": 37}, "structure": {"method": "A learned potential's quench, last relaxed in r²SCAN+rVV10 by our DFT code.", "cubic_cell_side_angstrom": 14.485, "positions_angstrom": {"Ge": [[14.42, 1.22, 8.07], [6.63, 1.24, 5.33], [11.34, 0.96, 6.63], [1.03, 0.51, 11.34], [14.03, 2.03, 4.72]], "S": [[12.58, 10.16, 2.25], [8.21, 2.86, 5.24], [5.6, 7.67, 13.04], [13.89, 0.07, 3.68], [10.03, 14.12, 5.5], [12.39, 6.7, 3.85], [4.77, 14.08, 10.05], [0.93, 1.02, 0.57], [4.56, 3.01, 8.98], [8.18, 10.16, 6.97], [14.41, 5.13, 11.79], [11.11, 4.2, 1.64], [10.03, 10.45, 13.56], [1.41, 14.47, 9.17], [13.47, 2.83, 9.22], [4.4, 12.24, 6.71], [2.06, 13.27, 12.42], [11.85, 9.53, 6.63], [7.31, 0.03, 3.56], [0.83, 6.01, 5.85], [7.83, 11.49, 5.4], [7.42, 4.67, 12.86], [8.37, 10.6, 3.62], [4.48, 6.32, 2.93], [8.44, 0.02, 10.19], [12.95, 11.5, 11.13], [12.96, 14.17, 7.43], [1.12, 1.99, 6.31], [11.98, 7.37, 0.39], [8.73, 7.69, 14.43], [10.39, 0.49, 9.77], [12.04, 2.74, 5.48], [7.94, 11.45, 10.75], [4.59, 1.89, 5.14], [10.27, 1.97, 8.34], [10.16, 13.61, 1.29], [12.07, 13.57, 0.47], [14.48, 3.48, 3.16], [12.84, 11.14, 5.77], [7.94, 9.45, 11.08], [6.74, 9.67, 2.77], [1.81, 2.46, 11.81], [6.77, 0.29, 7.32], [8.07, 5.94, 3.34], [13.17, 2.09, 12.98], [8.65, 6.15, 7.02], [13.67, 10.34, 9.6], [13.3, 0.35, 11.86], [11.13, 2.5, 12.77], [13.86, 10.64, 12.81]], "Sb": [[7.53, 9.61, 13.55], [11.01, 8.3, 2.43], [0.99, 4.13, 9.8], [6.73, 6.24, 0.25], [9.42, 1.34, 3.67], [4.4, 0.81, 7.72], [13.12, 1.22, 1.49], [13.17, 5.56, 1.79]], "Te": [[10.27, 10.56, 8.13], [13.8, 7.38, 11.12], [5.44, 2.45, 1.62], [4.6, 3.87, 13.75], [4.77, 11.87, 9.13], [5.68, 8.41, 8.27], [7.7, 1.93, 11.54], [9.79, 12.37, 12.26], [0.21, 8.08, 4.83], [1.99, 4.22, 0.48], [8.09, 2.74, 0.99], [2.25, 9.19, 6.55], [2.74, 6.77, 14.12], [11.22, 6.11, 7.39], [11.62, 11.74, 3.8], [0.42, 12.48, 13.98], [3.46, 7.04, 9.23], [6.08, 4.77, 4.03], [2.13, 11.95, 5.96], [2.31, 0.05, 2.35], [2.48, 4.93, 3.25], [5.71, 11.9, 2.03], [4.43, 14.34, 0.62], [11.12, 4.75, 13.71], [10.69, 5.06, 9.82], [1.65, 10.96, 9.56], [8.57, 14.43, 14.1], [3.86, 10.7, 0.46], [8.3, 7.57, 5.19], [2.63, 8.93, 11.09], [14.31, 6.63, 8.25], [6.1, 5.86, 11.14], [0.75, 8.37, 0.67], [6.86, 3.5, 9.34], [2.3, 9.61, 2.55], [4.85, 8.51, 5.64], [10.97, 7.32, 11.32]]}}, "density": {"method": "The volume that VASP's r²SCAN+rVV10 gave after the learned potential's quench.", "known_error": "It was about 4% under the measured density in 32 chalcogenide glasses and films.", "g_per_cm3": 4.19}, "thermal_conductivity": {"method": "Calculated by the harmonic theory of Allen and Feldman, in r²SCAN+rVV10 without spin, by our plane-wave PAW DFT code. That relaxed the cell's atoms again at its volume, to 0.003 eV/Å, and found its force constants by perturbation theory, at 300 eV and Γ. They were interpolated to 4×4×4 wavevectors, with the long-ranged forces of the Born charges. A mode's diffusivity sums its couplings to the others by the heat flux, and we gave that sum's delta function a Gaussian's standard deviation of 0.42 meV, which is four spacings of the lower half of the modes. The modes have Bose–Einstein statistics, and the structure is frozen at every temperature. Anharmonicity, the long free paths of sound waves, any electrons' heat and a film's interfaces are left out.", "known_error": "It usually reads low, and it failed its check on changes. For about 35 chalcogenide glasses and films at room temperature, it gave a median of about 0.75 of the measured value, and 0.6 to 1.15 for eight in ten. Most bulk selenides read about 0.7, as did Ge₂Sb₂Te₅, the best-measured film, while one laboratory's films and two Te-rich glasses mostly read high. It followed the changes among bulk Ge–Ga–Se glasses, but among like tellurides it did worse than assuming none. Other temperatures are unchecked, and many such glasses soften or crystallise below 600 K.", "at_300_k_w_per_m_k": 0.15, "along_x_y_and_z_at_300_k_w_per_m_k": [0.147, 0.147, 0.155], "by_temperature_w_per_m_k": {"100 K": 0.135, "150 K": 0.143, "200 K": 0.147, "250 K": 0.149, "300 K": 0.15, "400 K": 0.151, "500 K": 0.152, "600 K": 0.152}}, "dielectric_response": {"method": "Perturbation theory in r²SCAN+rVV10 by our DFT code, on one shifted k-point, with the ions' part from the harmonic modes at Γ. One soft mode can dominate that part in a cell.", "known_error": "These weren't checked against measurements, and defect levels in a quenched cell's gap can inflate them. In 99 chalcogenide cells the electronic constant was a median 6% above that of a method in VASP, and the static one 9%. In this cell, the program warned that the k-points may be too few for this response.", "electronic_dielectric_constant": 10.1, "static_dielectric_constant": 27.3, "mean_born_charges_e": {"Ge": 2.88, "S": -1.36, "Sb": 3.36, "Te": 0.72}}, "run_times": ["r²SCAN+rVV10 relaxation, perturbation theory with a field and Allen–Feldman sums in our DFT code (100 atoms): 678 s on 16 vCPUs (AMD EPYC)."]}